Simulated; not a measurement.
{"formula": "CaRhIn4", "space_group": "Cmcm", "property": "orbital make-up of the electronic states", "method": {"name": "r²SCAN, with Löwdin's projections of the states", "program": "our DFT code", "known_error": "In our tests on 61 crystals, our DFT code and VASP agreed within 0.05 eV on a centre and 1 point on a share nine times in ten, but another choice of orbitals often changes a share by 10 to 60% of itself, and typically moves a centre by 0.1 eV, or by 0.3 for an early metal's d and 0.7 for a metal's p."}, "notes": ["Our DFT code projects the states on free atoms' orbitals, made orthogonal by Löwdin's method, and our own script averages over energy, so counts and shares are approximate.", "A shell's centre is the mean energy of the middle 80% of its filled states, over all its element's atoms, and its marks are the means around their 10% and 90% points. Its count includes its share of the bonds, so a formally empty shell has one too.", "Energies are from the Fermi level, and states are counted down to −12 eV, or −17 for In 5s and In 5p. A shell may have gaps between its marks, so its centre is a mean and needn't be a level. Weight in a distant band can pull a mark far out, and the centre too.", "Densities of states are of both spins, and are converged to about 5%, except beside narrow peaks and in dips. Those at the Fermi level are averaged over about 0.1 eV, so beside a steep edge they take in its tail.", "The rest of the states lies in shells that aren't named, such as most elements' outer s, or in no orbital, as between the atoms. Most metals' empty p shells aren't projected on, so their neighbours' counts and shares take in part of that weight.", "The empty d shell of Ca is projected on for the shares, and not for the counts.", "The d shell of Ca is wide enough to take in part of the neighbours' states, so its weight at the Fermi level can be too high.", "These states are calculated without spin–orbit coupling, which would split In 5p."], "caution": "The crystal's structure or ground state is in some doubt; see the notes after the results.", "structure": {"cell": {"a": 4.463, "b": 16.828, "c": 7.423}, "sites": [["Ca", "4c", 0, 0.3718, 0.25], ["Rh", "4c", 0, 0.7254, 0.25], ["In", "4a", 0, 0, 0], ["In", "4c", 0, 0.5677, 0.25], ["In", "8f", 0, 0.1848, 0.0485]], "relaxed_in": "r²SCAN", "starting_structure": "a calculated one from the Alexandria database"}, "values": {"filled_shells": {"Rh 4d": {"electrons_per_atom": 8.5, "centre_eV": -2.21, "lower_mark_eV": -3.7, "upper_mark_eV": -1.0}, "In 5s": {"electrons_per_atom": 1.2, "centre_eV": -5.48, "lower_mark_eV": -8.4, "upper_mark_eV": -1.8}, "In 5p": {"electrons_per_atom": 2.1, "centre_eV": -2.93, "lower_mark_eV": -7.0, "upper_mark_eV": -0.5}}, "states_at_the_fermi_level_per_eV_per_atom": 0.42, "mean_states_per_eV_per_atom_in_ranges_from_the_fermi_level": {"−1.5 to 0 eV": 0.55, "−0.3 to 0 eV": 0.48, "0 to 0.3 eV": 0.4, "0 to 1.5 eV": 0.33}, "shares_at_the_fermi_level_percent": {"In 5p": 54, "Rh 4d": 18, "Ca 3d": 14, "In 5s": 9, "the rest": 5}, "states_at_the_fermi_level_per_eV_per_atom_of_its_element": {"Ca 3d": 0.35, "Rh 4d": 0.46, "In 5s": 0.058, "In 5p": 0.34}}, "ground_state": {"method": "r²SCAN", "program": "our DFT code", "energy_above_hull_meV_per_atom": 26, "magnetic_order": "none"}, "notes_on_the_results": {"notes": ["Within 1.5 eV of the Fermi level the density of states, per eV and atom and averaged over about 0.1 eV, is highest (0.71) at the lower end of that range. Within 1.5 eV of the Fermi level it is lowest (0.25) at +1.00 eV.", "The remaining notes are on the crystal's structure and ground state.", "The crystal lies 26 meV per atom above another structure of this formula, one from the Materials Project in space group Pmma."]}, "run_times": {"this_property": ["Our DFT code, r²SCAN single point with density of states, 2 runs (12 atoms, 320 k-points, 2,025-point k-mesh for the density of states): 41 to 42 s each on 16 vCPUs (AMD EPYC).", "Of these, the runs added for the analysis of the shells (methods run: r²SCAN) used 11 vCPU-minutes.", "Of these, the runs added for the analysis of the Fermi level (methods run: r²SCAN) used 11 vCPU-minutes.", "A calculation may also rest on runs that weren't added for it."]}}